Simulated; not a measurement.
{"formula": "CsMnP4O12", "space_group": "P2_1", "property": "magnetic ordering temperature, exchange couplings and magnons", "method": {"name": "r²SCAN+U (U = 1.7 eV on Mn) fit to collinear orders' energies, with a classical Monte Carlo", "program": "The DFT code and UppASD 6.0.2", "known_error": "On oxides and fluorides with a U it was mostly too low, and came within a quarter of the measured ordering temperature for 7 of 9 in our first test but only 1 of 11 in a second, where it gave 0.1 to 2 times the measured one, and it was far too high for a ferromagnetic iodide."}, "notes": ["These values belong to the calculated collinear order, which may well not be the real one, and another order would have others.", "The couplings are from the energies of collinear orders, with the relaxed crystal held. 13 runs were made, in cells of up to 72 atoms. The k-meshes have 12 to 24 points.", "The model leaves out anisotropy, which can hold a collinear order against a small gain.", "The Curie–Weiss temperature is much rougher than an ordering temperature, and can have the wrong sign where couplings compete.", "A coupling's neighbours are the number of such pairs that an atom of its first site has, on average.", "With the same couplings, quantum spins S would have mean-field and Curie–Weiss temperatures (S + 1)/S times as large as these classical ones.", "With a U the couplings and magnons may still be too strong. Classical spins order too low, which can hide that in the temperature.", "The remaining notes are on the crystal's structure and ground state.", "In our tests on oxides, the gap in r²SCAN with a U missed measured ones by 0.5 eV on average, and was about as often too wide as too narrow.", "r²SCAN+U can choose the wrong magnetic order, or give one to a crystal that really has none."], "caution": "Some of these results are doubtful; see the notes after them.", "values": {"curie_temperature_K": null, "mean_field_temperature_K": null, "curie_weiss_temperature_K": -1.2, "model_keeps_the_order": false, "magnon_bandwidth_meV": null, "mean_spins_with_what_they_induce_μB": {"Mn": 4.0}, "chief_couplings": [{"pair": "Mn–Mn", "distance_Å": 5.24, "neighbours": 2, "J_meV": -0.21}, {"pair": "Mn–Mn", "distance_Å": 6.82, "neighbours": 2, "J_meV": 0.02}, {"pair": "Mn–Mn", "distance_Å": 7.45, "neighbours": 2, "J_meV": 0.0}, {"pair": "Mn–Mn", "distance_Å": 8.14, "neighbours": 2, "J_meV": 0.09}, {"pair": "Mn–Mn", "distance_Å": 8.58, "neighbours": 2, "J_meV": -0.06}]}, "structure": {"cell": {"a": 5.242, "b": 13.626, "c": 7.447, "beta": 102.32}, "sites": [["Cs", "2a", 0.1137, -0.0011, 0.3323], ["Mn", "2a", 0.0021, 0.2653, 0.0141], ["P", "2a", 0.2896, 0.6796, 0.3617], ["P", "2a", 0.3654, 0.3213, 0.4037], ["P", "2a", 0.4964, 0.9052, 0.9277], ["P", "2a", 0.5004, 0.6254, 0.0532], ["O", "2a", 0.1268, 0.2807, 0.2739], ["O", "2a", 0.135, 0.7602, 0.2456], ["O", "2a", 0.1594, 0.5904, 0.404], ["O", "2a", 0.2387, 0.897, 0.9769], ["O", "2a", 0.2467, 0.1327, 0.0038], ["O", "2a", 0.2736, 0.6817, 0.9394], ["O", "2a", 0.284, 0.3433, 0.9666], ["O", "2a", 0.337, 0.3757, 0.5675], ["O", "2a", 0.3967, 0.5147, 0.0425], ["O", "2a", 0.4431, 0.7283, 0.5477], ["O", "2a", 0.4684, 0.153, 0.7362], ["O", "2a", 0.4702, 0.8871, 0.7134]], "relaxed_in": "r²SCAN+U (U = 1.7 eV on Mn)", "starting_structure": "a measured one from the Crystallography Open Database"}, "ground_state": {"method": "r²SCAN+U", "program": "dft", "energy_above_hull_meV_per_atom": 0, "magnetic_order": "ferromagnetic", "kind_of_order_is_decided_in_this_method": false}, "notes_on_the_results": {"notes": ["They are fitted to E = −Σ J e·e over pairs of unit vectors, so a positive J favours parallel spins. There are 5 couplings, out to 8.6 Å, which take in those of longer bonds. The fit misses the energies by 0.00 meV per spin, where those energies span 0.72 meV per spin. One of the orders lies 0.54 meV per spin below the calculated order.", "All of one atom's couplings add up to: Mn −0.31 meV.", "Cooled in UppASD, the model ends in another collinear order, 0.54 meV per spin below this order. In that state the Mn–Mn pairs at 5.24 Å that are parallel in this order have a mean cosine of −1.00, and the Mn–Mn pairs at 8.58 Å that are parallel in this order have a mean cosine of −1.00.", "In a classical Monte Carlo (UppASD) the cooled state orders at 2.1 K, against 3.0 K in mean field. Since that state isn't the collinear order that was calculated, neither of its temperatures is given as a value.", "The remaining notes are on the crystal's structure and ground state.", "The magnetic order is undecided, since the lowest states are too close to rank with confidence."]}, "run_times": {"this_property": ["r²SCAN+U single point, 13 runs (spin-polarised): from 20 s (36 atoms, 24 k-points) to 67 s (72 atoms, 12 k-points) on 16 vCPUs, summing to 8.3 min.", "UppASD, classical Heisenberg Monte Carlo temperature scan with the model's ground state (2 spins and 10 couplings per cell, supercells of some thousands of spins): 20 s on 16 vCPUs (Intel Xeon).", "Together these used 2.3 vCPU-hours."]}}